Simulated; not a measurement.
{"formula": "MgZrMoO6", "space_group": "P4_2nm", "property": "orbital make-up of the electronic states", "method": {"name": "r²SCAN, with Löwdin's projections of the states", "program": "our DFT code", "known_error": "In our tests on 61 crystals, our DFT code and VASP agreed within 0.05 eV on a centre and 1 point on a share nine times in ten, but another choice of orbitals often changes a share by 10 to 60% of itself, and typically moves a centre by 0.1 eV, or by 0.3 for an early metal's d and 0.7 for a metal's p."}, "notes": ["Our DFT code projects the states on free atoms' orbitals, made orthogonal by Löwdin's method, and our own script averages over energy, so counts and shares are approximate.", "A shell's centre is the mean energy of the middle 80% of its filled states, over all its element's atoms, and its marks are the means around their 10% and 90% points. Its count includes its share of the bonds, so a formally empty shell has one too.", "What a shell has below the lowest energy that is counted, as in the 2s bands of N, O and F, is left out, so its count can be short.", "Energies are from the valence-band top, and states are counted down to −12 eV. A shell may have gaps between its marks, so its centre is a mean and needn't be a level. Weight in a distant band can pull a mark far out, and the centre too.", "The shares of the highest filled and the lowest empty state are means over any states that are degenerate with them. Those within 0.3 eV can differ, since a flatter band nearby can outweigh that state.", "The rest of the states lies in shells that aren't named, such as most elements' outer s, or in no orbital, as between the atoms. Most metals' empty p shells aren't projected on, so their neighbours' counts and shares take in part of that weight.", "The remaining notes are on the crystal's structure and ground state.", "The gap in r²SCAN is typically 20 to 30% too narrow, by our tests."], "values": {"filled_shells": {"Zr 4d": {"electrons_per_atom": 1.7, "centre_eV": -3.52, "lower_mark_eV": -5.5, "upper_mark_eV": -1.5}, "Mo 4d": {"electrons_per_atom": 3.3, "centre_eV": -4.68, "lower_mark_eV": -5.6, "upper_mark_eV": -2.8}, "O 2p": {"electrons_per_atom": 4.9, "centre_eV": -2.58, "lower_mark_eV": -5.1, "upper_mark_eV": -0.9}}, "shares_within_0.3_eV_of_the_valence_band_top_percent": {"O 2p": 99, "the rest": 1}, "shares_within_0.3_eV_of_the_conduction_band_bottom_percent": {"Mo 4d": 61, "O 2p": 24, "Zr 4d": 9, "the rest": 5}, "shares_of_the_highest_filled_state_percent": {"O 2p": 99}, "shares_of_the_lowest_empty_state_percent": {"Mo 4d": 57, "O 2p": 22, "Zr 4d": 18, "the rest": 3}}, "structure": {"cell": {"a": 4.747, "c": 9.249}, "sites": [["Mg", "2a", 0, 0, 0], ["Zr", "2a", 0, 0, 0.332], ["Mo", "2a", 0, 0, 0.6672], ["O", "4c", 0.1907, 0.1907, 0.5159], ["O", "4c", 0.1907, 0.1907, 0.8224], ["O", "4c", 0.2125, 0.2125, 0.1694]], "relaxed_in": "r²SCAN", "starting_structure": "a calculated one from the Alexandria database"}, "ground_state": {"method": "r²SCAN", "program": "our DFT code", "energy_above_hull_meV_per_atom": 105, "magnetic_order": "none"}, "run_times": {"this_property": ["Our DFT code, r²SCAN single point with density of states (18 atoms, 108 k-points, 864-point k-mesh for the density of states): 27 s on 16 vCPUs (AMD EPYC)."]}}